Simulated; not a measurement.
{"formula": "Sr2MgPt4Sn3", "space_group": "P-4m2", "property": "surface energy and work function", "of": {"face": "(1 0 1)", "terminations": ["half a plane of Sr, with PtSn at 1.03 Å beneath it as cut", "half a plane of Sr, with MgPt at 1.03 Å beneath it as cut"]}, "method": {"name": "r²SCAN on a slab", "program": "dft", "known_error": "In our r²SCAN tests, work functions were 0.2 eV too low on average and up to 0.7 (37 faces of 16 crystals), and five elements' mean surface energies within 21% of measurement; compounds' are untested."}, "notes": ["The surface stress is rough: in our test on one face of a metal, it went from 0.8 to 1.9 N/m with the mesh and the thickness.", "The cut leaves half of one plane on each side, and a face that ends in a whole plane can have very different values.", "The cut breaks 13.0 Sr–Sn (3.49 to 3.61 Å), 11.1 Sr–Pt (3.50 to 3.52 Å), 5.6 Pt–Sn (2.67 to 2.69 Å), 5.6 Sr–Mg (3.61 Å), 3.7 Mg–Sn (3.25 Å), 3.7 Pt–Pt (3.25 Å) and 1.9 Mg–Pt (2.69 Å) bonds per nm², for the two new faces together.", "The slab's two sides differ, so its energy and stress are their means, and any pair of numbers is in the order of the terminations.", "The slab is bare and stoichiometric. A learned potential (PET-OMat) chose its cut and starting positions, from which r²SCAN relaxed it, with its middle held. A reconstruction may have been missed, and no other thickness was tried.", "The values leave out spin–orbit coupling."], "structure": {"cell": {"a": 4.592, "c": 10.83}, "sites": [["Sr", "2g", 0, 0.5, 0.2566], ["Mg", "1a", 0, 0, 0], ["Pt", "1c", 0.5, 0.5, 0.5], ["Pt", "1d", 0, 0, 0.5], ["Pt", "2g", 0, 0.5, 0.8699], ["Sn", "1b", 0.5, 0.5, 0], ["Sn", "2g", 0, 0.5, 0.6262]], "relaxed_in": "r²SCAN", "starting_structure": "a calculated one from the Alexandria database", "slab": {"atoms": 30, "thickness_A": 12.7, "surface_cell": {"a": 4.59, "b": 11.76, "gamma": 90.0}}}, "values": {"mean_surface_energy_J_per_m2": 0.93, "work_function_eV": [3.07, 2.93], "mean_tensile_surface_stress_averaged_over_directions_N_per_m": 1.3, "outer_atoms_move_out_from_slab_middle_A": [{"Sr": -0.3}, {"Sr": -0.28}]}, "ground_state": {"method": "r²SCAN", "program": "dft", "energy_above_hull_meV_per_atom": 26, "magnetic_order": "none"}, "notes_on_the_results": {"notes": ["Another cut of this face gives 0.92 J/m², as the mean of its two sides."]}, "run_times": {"this_property": ["The learned potential PET-OMat, first guess at the structure, which DFT may not use (10 atoms): 11 s on 4 vCPUs (AMD EPYC).", "The learned potential PET-OMat, screening and relaxations of candidate slabs, 3 runs (at most 112 atoms): from 66 s (1 face) to 6.2 min (13 faces) on 16 vCPUs (Intel Xeon), summing to 9.2 min.", "r²SCAN relaxation in a fixed cell, 5 runs (cell with vacuum): from 15 s (10 atoms, 64 k-points, 4 steps) to 66 s (30 atoms, 32 k-points, 5 steps) on 16 vCPUs (AMD EPYC), summing to 3.5 min.", "r²SCAN single point, 8 runs: from 13 s (10 atoms, 864 k-points) to 66 s (30 atoms, 60 k-points, cell with vacuum) on 16 vCPUs, summing to 5.3 min.", "r²SCAN single point (10 atoms, 144 k-points, cell with vacuum): 2.6 min on 4 vCPUs (Intel Xeon).", "Together these used 5.0 vCPU-hours.", "These runs were for 5 cuts of its faces together."]}}